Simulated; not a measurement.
{"formula": "Sc3Fe4P4", "space_group": "Immm", "property": "Bader charges", "method": {"name": "r²SCAN, with Bader's analysis of the density", "program": "our DFT code", "known_error": "In our tests on over 100 crystals, our DFT code's and VASP's mean charges of an element differed by 0.01 e in the median, and by about 0.3 e at most, in perchlorates, where our DFT code's match a calculation with all the electrons."}, "notes": ["Sites are numbered by element in the order of the structure's list, and are given only where an element's atoms differ by 0.05 e or more.", "A Bader charge is not an oxidation state: in a salt it's usually smaller, and in an alloy it also counts how the atoms share the space.", "Our own script averages the atoms' charges, and gives any maximum of the density on a bond between two like atoms of a non-metal or metalloid to those atoms.", "Electrons between the atoms, as in an electride, count as an atom's unless the density has a maximum there.", "The remaining notes are on the crystal's structure and ground state.", "r²SCAN puts the magnetic metals Cr, Fe and Co too low in energy beside many of their compounds, so one that has been made can seem unstable, most of all where that element is among its competing phases.", "r²SCAN can give a metal moments that are too large, or that the real one lacks, and can choose the wrong order."], "caution": "The crystal's structure or ground state is in some doubt; see the notes after the results.", "values": {"mean_charges_e": {"Sc": 1.57, "Fe": 0.23, "P": -1.41}, "charges_of_unlike_sites_e": {"Sc1": 1.64, "Sc2": 1.54, "P1": -1.54, "P2": -1.27}, "mean_basin_volumes_Å3": {"Sc": 10.1, "Fe": 11.8, "P": 19.0}}, "structure": {"cell": {"a": 3.539, "b": 6.92, "c": 12.552}, "sites": [["Sc", "2a", 0, 0, 0], ["Sc", "4j", 0.5, 0, 0.3847], ["Fe", "8l", 0, 0.3006, 0.3209], ["P", "4h", 0, 0.2143, 0.5], ["P", "4i", 0, 0, 0.2243]], "relaxed_in": "r²SCAN", "starting_structure": "a calculated one from the Open Quantum Materials Database"}, "ground_state": {"method": "r²SCAN", "program": "our DFT code", "energy_above_hull_meV_per_atom": 73, "magnetic_order": "antiferromagnetic"}, "notes_on_the_results": {"notes": ["The remaining notes are on the crystal's structure and ground state.", "Against the structure on which the magnetic orders were first compared, the lowest one's relaxation strains the crystal by up to 1.3%."]}, "run_times": {"this_property": ["Our DFT code, r²SCAN single point with Bader charges (11 atoms, 648 k-points, spin-polarised): 55 s on 16 vCPUs (AMD EPYC)."]}}